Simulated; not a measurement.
{"material": "amorphous In₅₇Ga₃₃Al₁₀ oxide", "nominal_atomic_percent": {"Al": 4.0, "Ga": 13.2, "In": 22.8, "O": 60.0}, "how_its_cells_were_made": "The learned potential PET-MAD-S 1.6 cooled 6 melts of about 100 atoms (starting temperature 3100 to 3400 K) at 68 to 75 K/ps, with its pressure corrected to DFT's, to 45% of their starting temperature, and then to 300 K in a few ps. VASP, in r²SCAN+rVV10 without spin, then relaxed each glass's atoms and volume at 0 K. Springs kept the hot anions from pairing. So fast a quench leaves more disorder than a real glass has, and the composition may really crystallise or unmix.", "cell": "Number 3 of 6. One cell's values scatter about the glass's.", "atoms_in_the_cell": {"Al": 4, "Ga": 13, "In": 23, "O": 60}, "structure": {"method": "A learned potential's quench, last relaxed in r²SCAN+rVV10 by our DFT code.", "cubic_cell_side_angstrom": 10.703, "positions_angstrom": {"Al": [[5.56, 1.66, 3.2], [9.0, 8.15, 2.09], [6.57, 2.75, 6.18], [8.71, 8.54, 6.79]], "Ga": [[4.64, 6.82, 9.57], [0.12, 10.21, 0.34], [0.19, 6.28, 3.74], [6.95, 4.57, 2.21], [8.81, 0.11, 9.14], [9.96, 2.19, 0.01], [1.45, 5.92, 6.39], [6.58, 10.35, 5.46], [5.85, 7.91, 1.41], [8.89, 4.63, 5.09], [1.54, 2.52, 2.21], [0.82, 10.06, 3.12], [8.95, 2.44, 2.95]], "In": [[1.87, 7.37, 1.03], [0.86, 8.24, 8.81], [4.05, 5.1, 1.49], [1.69, 4.8, 9.57], [9.8, 5.29, 0.65], [5.29, 10.42, 9.17], [1.89, 1.19, 8.41], [9.63, 3.72, 8.04], [1.17, 8.93, 6.01], [3.5, 7.6, 3.86], [9.52, 0.93, 5.93], [6.86, 5.71, 7.25], [4.12, 2.39, 0.09], [3.91, 0.48, 5.47], [7.13, 7.32, 4.24], [6.94, 3.31, 9.74], [4.15, 4.07, 4.45], [7.98, 7.86, 9.75], [4.26, 8.15, 6.89], [3.29, 10.28, 1.17], [1.23, 2.96, 5.53], [7.05, 0.12, 1.08], [4.17, 3.88, 7.52]], "O": [[3.48, 0.6, 9.85], [10.31, 7.86, 6.96], [2.29, 7.27, 7.37], [10.32, 9.28, 1.94], [7.51, 7.71, 7.78], [3.27, 5.54, 3.36], [0.62, 4.94, 7.69], [1.42, 0.65, 1.91], [8.94, 10.25, 7.36], [5.18, 7.41, 5.14], [0.19, 10.28, 4.79], [5.75, 4.41, 5.9], [10.07, 2.17, 4.38], [2.5, 3.55, 1.0], [8.01, 4.92, 8.81], [7.44, 1.23, 5.72], [10.38, 2.83, 1.78], [5.26, 9.63, 0.77], [1.73, 9.18, 0.01], [8.1, 6.18, 5.66], [2.74, 4.54, 6.05], [1.5, 9.96, 7.78], [7.32, 1.53, 2.67], [5.15, 2.23, 4.92], [7.38, 8.86, 2.17], [7.82, 9.01, 5.3], [2.24, 8.92, 2.7], [9.83, 9.23, 9.7], [1.46, 7.09, 4.81], [6.19, 7.02, 10.52], [0.65, 5.93, 2.02], [4.08, 7.4, 1.77], [8.85, 7.09, 0.72], [2.36, 2.71, 3.84], [0.03, 4.89, 4.99], [4.29, 1.3, 1.98], [3.17, 6.1, 10.44], [5.43, 3.61, 2.7], [5.31, 10.22, 6.9], [8.27, 4.13, 3.46], [2.87, 3.19, 8.98], [9.29, 7.17, 3.5], [10.53, 3.85, 10.03], [8.05, 4.03, 0.83], [4.37, 8.52, 8.9], [6.08, 1.47, 10.4], [6.43, 6.32, 2.54], [8.27, 3.52, 6.4], [4.88, 5.91, 7.98], [5.44, 10.61, 4.02], [0.58, 6.57, 10.11], [7.27, 9.89, 9.7], [3.14, 9.24, 5.34], [5.2, 4.21, 10.65], [0.13, 2.13, 7.13], [2.84, 1.79, 6.59], [0.55, 1.04, 10.01], [5.89, 2.71, 7.86], [9.1, 0.57, 0.57], [8.72, 2.03, 9.16]]}}, "density": {"method": "The volume that VASP's r²SCAN+rVV10 gave after the learned potential's quench.", "known_error": "It was 4% from the measured density (root mean square) in 45 oxide glasses and dense films.", "g_per_cm3": 6.25}, "thermal_conductivity": {"method": "Calculated by the harmonic theory of Allen and Feldman, in r²SCAN+rVV10 without spin, by our plane-wave PAW DFT code. That relaxed the cell's atoms again at its volume, to 0.003 eV/Å, and found its force constants by perturbation theory, at 500 eV and Γ. They were interpolated to 4×4×4 wavevectors, with the long-ranged forces of the Born charges. A mode's diffusivity sums its couplings to the others by the heat flux, and we gave that sum's delta function a Gaussian's standard deviation of 1.1 meV, which is four spacings of the lower half of the modes. The modes have Bose–Einstein statistics, and the structure is frozen at every temperature. Anharmonicity, the long free paths of sound waves, any electrons' heat and a film's interfaces are left out.", "known_error": "It usually reads low, and it failed its check on films. For about 55 bulk oxide glasses at room temperature, it gave a median 0.8 of the measured value, and 0.65 to 1.1 for eight in ten. About a quarter of those were measured as diffusivities, which we multiplied by our own heat capacities. For 19 oxide and nitride films the median was 0.8 too, but that range was 0.5 to 1.6, and it predicted the changes between one laboratory's films no better than assuming none. In–Zn and In–Ga–Zn oxides read 0.45 to 0.75, and no oxide of Hf or Zr could be checked. Other temperatures are nearly unchecked, and the cold values can be much lower still, as Si₃N₄'s was at 100 K.", "at_300_k_w_per_m_k": 0.82, "along_x_y_and_z_at_300_k_w_per_m_k": [0.798, 0.798, 0.863], "by_temperature_w_per_m_k": {"100 K": 0.452, "150 K": 0.598, "200 K": 0.699, "250 K": 0.77, "300 K": 0.82, "400 K": 0.88, "500 K": 0.914, "600 K": 0.933}}, "dielectric_response": {"method": "Perturbation theory in r²SCAN+rVV10 by our DFT code, on a shifted 2×2×2 mesh, with the ions' part from the harmonic modes at Γ. One soft mode can dominate that part in a cell.", "known_error": "These weren't themselves checked against measurements. In 356 oxide cells both constants were a median 2% above those of a method in VASP, whose static constant erred by about 25% against measured oxides. That one was 1.6 to 1.8 times too high for five of nine films with much La or Zr, and only 0.4 to 0.6 of the four highest measured constants, those of Nb₂O₅, SrTa₂O₆, LaLuO₃ and a bismuth borate.", "electronic_dielectric_constant": 4.09, "static_dielectric_constant": 13.7, "mean_born_charges_e": {"Al": 2.85, "Ga": 2.97, "In": 3.27, "O": -2.09}}, "run_times": ["r²SCAN+rVV10 relaxation, perturbation theory with a field and Allen–Feldman sums in our DFT code (100 atoms): 625 s on 16 vCPUs (AMD EPYC)."]}